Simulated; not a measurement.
{"formula": "Ga2SbP", "space_group": "I-42d", "property": "point defect", "of": {"defect": "O on Sb's site"}, "method": {"name": "r²SCAN supercell at one k-point, searched from several starting structures in PBEsol, corrected for its size, and set against HSE06's band edges", "program": "VASP 6.6.1, with our DFT code for the band edges and the permittivity, and pydefect 0.10.1 for the correction"}, "notes": ["O₂ is taken as no richer than at 1000 K and 1 bar, and all else is at 0 K.", "Only the nearest neighbours are listed, so longer bonds may be left out.", "The remaining notes are on the crystal's structure and ground state.", "The gap in r²SCAN is typically 20 to 30% too narrow, by our tests.", "With spin–orbit coupling a gap in r²SCAN is usually too narrow, so it needn't be nearer the real one than the gap without."], "caution": "Some of these results are doubtful; see the notes after them.", "values": {"host_band_gap_eV": 1.6, "stable_charges": [1, -1], "further_charges_may_be_stable": true, "transition_levels": [{"charges": "+1/-1", "above_valence_band_eV": 0.62, "below_conduction_band_eV": 0.97}], "formation_energy_with_fermi_level_at_valence_band_top_eV": {"+1": 2.07, "0": 2.81, "-1": 3.32}, "formation_energy_with_fermi_level_in_mid_gap_eV": 2.52, "growth_for_these_energies": {"favours_the_defect": "most", "chemical_potentials_from_elements_at_0_K_eV": {"O": -3.36, "Sb": -0.29}, "in_equilibrium_with": ["the phases into which the crystal would decompose, in its place", "solid GaSb from the Materials Project", "solid GaO from our own calculations"]}, "capture_of_a_carrier": {"charge_before": 1, "captures": "electron", "zero_phonon_line_eV": 0.85, "relaxation_energy_eV": 0.24, "mean_phonon_energy_meV": 15, "huang_rhys_factor": 15.7, "classical_barrier_to_nonradiative_capture_eV": 0.4, "emission_peak_if_radiative_eV": 0.62, "emission_width_at_300_K_eV": 0.27}}, "structure": {"cell": {"a": 5.795, "c": 11.494}, "sites": [["Ga", "8d", 0.2872, 0.25, 0.125], ["Sb", "4a", 0, 0, 0], ["P", "4b", 0, 0, 0.5]], "relaxed_in": "r²SCAN", "starting_structure": "a calculated one from the Alexandria database"}, "ground_state": {"method": "r²SCAN", "program": "our DFT code", "energy_above_hull_meV_per_atom": 37, "magnetic_order": "none"}, "notes_on_the_results": {"notes": ["Charges from +1 to −3 were calculated, in a supercell of 48 atoms whose images lie 10.8 Å apart. There, at one mean-value k-point, away from Γ, VASP relaxed 19 defect structures with PBEsol, and then, with r²SCAN, the best at each charge that the defect held. A relaxation stops, often at its first step in the second functional, once it is predicted to gain under 4 meV more in the first or 8 meV in the second, and that gain is counted. One that runs out of steps may have up to 50 meV left. The size correction (after Kumagai and Oba) uses a static permittivity of 14.0.", "Aligned by the mean electrostatic potential, HSE06's valence-band top lies 0.19 eV below r²SCAN's, and its conduction-band bottom 0.19 eV above r²SCAN's, whose gap is 1.21 eV with the supercell's settings. These values leave out spin–orbit coupling, which narrows the ground state's gap by 0.10 eV. Unless it is said below, a deep level stays put while those edges move, so its depth changes by that edge's shift.", "The level (+1/−1) takes more than one electron at once (negative U), and there the charge 0 lies 0.12 eV higher.", "At a charge of +1, it has 3 Ga at 2.02 to 2.06 Å, where Sb had 4 Ga at 2.63 Å (of which 1 Ga is now 3.66 Å away), and lies 0.6 Å off the site. At a charge of −1, it has 3 Ga at 1.97 to 2.05 Å, where Sb had 4 Ga at 2.63 Å (of which 1 Ga is now 3.25 Å away), and lies 0.7 Å off the site, and one Ga atom has moved 1.5 Å towards the defect's site. At a charge of −2, with one unpaired electron and 38% of the atoms' spin on two Ga, it has 3 Ga at 1.95 to 2.03 Å, where Sb had 4 Ga at 2.63 Å (of which 1 Ga is now 3.25 Å away), and lies 0.9 Å off the site, and one Ga atom has moved 1.5 Å towards the defect's site.", "These energies put the crystal 37 meV per atom above its competing phases of other formulas, so it is taken as level with them, which narrows the chemical potentials' range or fixes them.", "At a charge of +1 the defect can capture an electron from the conduction-band bottom, which frees 0.85 eV. The atoms then move, by 4.7 amu^½ Å in mass-weighted distance, and give 0.24 eV to phonons, so the emission peaks at 0.62 eV. By the forces that set off that motion, the phonons' mean energy is 15 meV, and so the Huang–Rhys factor is 16. That makes the band 0.14 eV wide at half its height in the cold, and 0.27 eV at 300 K. The two states' parabolas cross 0.40 eV up, which is the classical barrier to capture without light. Any error in HSE06's gap passes into these energies. This capture is at the level (+1/0), 0.74 eV above the valence-band top and 0.85 eV below the conduction-band bottom. That isn't among the levels above, since the state at a charge of 0 misses being stable by 0.12 eV where it comes nearest. In that state, with one unpaired electron and 39% of the atoms' spin on one Ga, it has 3 Ga at 2.02 to 2.07 Å, where Sb had 4 Ga at 2.63 Å (of which 1 Ga is now 3.11 Å away), and lies 0.6 Å off the site. Stiff modes rule the phonons' mean energy, so the Huang–Rhys factor is a lower bound. In our tests in GaN, this method's emission peaks were 0.15 to 0.9 eV too low.", "At a charge of −2 the last electron lies on the host, is repelled by the defect, and is bound by less than the conduction-band bottom moves from r²SCAN to HSE06, so that charge isn't counted. Whether a charge more negative than −1 is stable isn't known, since that turns on an energy that this method can't give.", "These numbers aren't settled, and are only for information. With the Fermi level at the valence-band top, the formation energy came out at 4.87 eV at a charge of −2 and 6.59 eV at −3. Counted from the valence-band top, the runs put the level (−1/−2) at 1.55 eV."], "on_the_method": {"known_error": "Twenty donors' levels were 0.15 eV from measured ones on average, but the seven deeper than 0.1 eV were 0.4 off and the worst 1.4; formation energies were 0.5 eV off for Schottky and Frenkel pairs, nearly all in halides, and a like calculation of neutral oxygen vacancies was 0.8 eV off."}}, "run_times": {"this_property": ["Our DFT code, r²SCAN single point (8 atoms, 75 k-points): 10 s on 4 vCPUs (Intel Xeon Platinum 8259CL).", "Our DFT code, HSE06 single point with band energies (8 atoms, 75 k-points, bands at 3 k-points): 62 s on 16 vCPUs (Intel Xeon).", "Our DFT code, r²SCAN single point with band energies (8 atoms, 5×5×5 k-mesh, bands at 4 k-points): 13 s on 4 vCPUs (Intel Xeon Platinum 8259CL).", "Our DFT code, r²SCAN DFPT Γ-point phonons, permittivity and Born charges with their ground state (8 atoms, 147 k-points, 9×9×9 k-mesh for the density and further k-points of its own for the field's response): 66 s on 16 vCPUs (AMD EPYC).", "pydefect, finite-size charge corrections, 20 runs: 2 to 3 s each on 4 vCPUs (Intel Xeon), summing to 48 s.", "Its runs, timed or not, include those on the perfect crystal, and any on an element, but not those behind its hull of competing phases."]}}